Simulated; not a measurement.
{"formula": "PdInF6", "space_group": "P-1", "property": "effective masses", "method": {"name": "r²SCAN without spin–orbit coupling or phonons, as the bare bands' conductivity masses, averaged over each edge's carriers at 300 K", "program": "The DFT code and BoltzTraP2 26.3.1", "known_error": "We have no test on magnets or on bands as narrow as its electrons' and holes', whose masses depend strongly on the functional, and whose real carriers often hop as small polarons."}, "notes": ["A carrier's mass is the harmonic mean over directions.", "The distance to the next band is the least at one k-point, among the states within 0.1 eV of the edge.", "Spin–orbit coupling on its heavy atoms can change the masses markedly.", "The moments are held in their order, which a real crystal may have lost at 300 K. Another order, even of nearly the same energy, can halve or double a heavy mass.", "The remaining notes are on the crystal's structure and ground state.", "r²SCAN can choose the wrong magnetic order, or give one to a crystal that really has none."], "caution": "Some of these results are doubtful; see the notes after them.", "values": {"electron_mass_mₑ": 4.4, "electron_masses_by_direction_mₑ": {"at 11° from c": 2.5, "at 9° from b": 6.5, "at 15° from the normal to the bc plane": 7.7}, "electron_density_of_states_mass_mₑ": 4.5, "effective_density_of_conduction_states_at_300_K_per_cm3": 2.4e+20, "distance_to_the_next_conduction_band_of_its_spin_eV": 0.51, "hole_mass_mₑ": 13, "hole_masses_by_direction_mₑ": {"at 19° from the normal to the bc plane": 7.0, "at 16° from c": 17, "at 12° from b": 35}, "hole_density_of_states_mass_mₑ": 10, "effective_density_of_valence_states_at_300_K_per_cm3": 8e+20, "distance_to_the_next_valence_band_of_its_spin_eV": 0.91}, "structure": {"cell": {"a": 5.029, "b": 5.09, "c": 5.563, "alpha": 89.71, "beta": 63.46, "gamma": 61.86}, "sites": [["Pd", "1a", 0, 0, 0], ["In", "1g", 0, 0.5, 0.5], ["F", "2i", 0.1456, 0.0948, 0.2445], ["F", "2i", 0.1605, 0.236, 0.7566], ["F", "2i", 0.4917, 0.4103, 0.2561]], "relaxed_in": "r²SCAN", "starting_structure": "a calculated one from the Alexandria database"}, "ground_state": {"method": "r²SCAN", "program": "dft", "energy_above_hull_meV_per_atom": 50, "magnetic_order": "antiferromagnetic"}, "notes_on_the_results": {"notes": ["The gap of these bands, 0.91 eV, is well under HSE06's, 2.56, so their edges may be other states than the real ones, or have other shapes.", "The magnetic cell is twice as large as the crystal's primitive cell. That folds the bands, so the next band can be the same one, brought from another wavevector.", "The remaining notes are on the crystal's structure and ground state.", "Without a U, the gap in r²SCAN of a compound with moments on an open d shell can be several times too narrow."]}, "run_times": {"this_property": ["r²SCAN single point with band energies, 4 runs (16 atoms, 192 k-points, spin-polarised): from 27 s (bands at 122 k-points) to 49 s (bands at 282 k-points) on 16 vCPUs (AMD EPYC), summing to 2.5 min.", "BoltzTraP2, band interpolation and Boltzmann transport (16 atoms, 4 bands, 376 irreducible k-points): 5 s on 4 vCPUs (AMD EPYC).", "Together these used 41 vCPU-minutes."]}}